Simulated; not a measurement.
{"formula": "C12H8BrCuN2", "space_group": "P-1", "property": "effective masses", "method": {"name": "r²SCAN+rVV10 without spin–orbit coupling or phonons, as the bare bands' conductivity masses, averaged over each edge's carriers at 300 K", "program": "The DFT code and BoltzTraP2 26.3.1"}, "notes": ["A carrier's mass is the harmonic mean over directions.", "The distance to the next band is the least at one k-point, among the states within 0.1 eV of the edge.", "Values are capped at 50 mₑ. A heavier mass is only rough, and the interpolation's noise can make it far too light.", "Coordinates of k are in the reciprocal axes of the conventional cell.", "The remaining notes are on the crystal's structure and ground state.", "r²SCAN+rVV10 puts Cu's and Ag's filled d levels too high, so such a compound's gap is typically 0.6 to 1.1 eV too narrow, and can close."], "caution": "Some of these results are doubtful; see the notes after them.", "structure": {"cell": {"a": 7.119, "b": 8.788, "c": 9.349, "alpha": 83.82, "beta": 82.63, "gamma": 71.26}, "sites": [["N", "2i", 0.1564, 0.3456, 0.2699], ["N", "2i", 0.3148, 0.1987, 0.9267], ["H", "2i", 0.0716, 0.7546, 0.6975], ["H", "2i", 0.129, 0.0572, 0.9633], ["H", "2i", 0.1581, 0.3128, 0.6864], ["H", "2i", 0.3055, 0.8745, 0.7703], ["H", "2i", 0.3866, 0.4432, 0.2574], ["H", "2i", 0.4053, 0.0697, 0.3848], ["H", "2i", 0.4004, 0.4214, 0.5252], ["H", "2i", 0.4786, 0.6788, 0.121], ["Cu", "2i", 0.1529, 0.356, 0.0611], ["C", "2i", 0.0278, 0.2654, 0.5067], ["C", "2i", 0.032, 0.2815, 0.356], ["C", "2i", 0.1177, 0.7935, 0.4101], ["C", "2i", 0.162, 0.3182, 0.5699], ["C", "2i", 0.2521, 0.8348, 0.3421], ["C", "2i", 0.2591, 0.0733, 0.8978], ["C", "2i", 0.2873, 0.3934, 0.3314], ["C", "2i", 0.294, 0.3805, 0.4798], ["C", "2i", 0.3571, 0.9735, 0.7884], ["C", "2i", 0.4156, 0.8727, 0.262], ["C", "2i", 0.4772, 0.2221, 0.8506], ["C", "2i", 0.481, 0.9979, 0.2951], ["Br", "2i", 0.2043, 0.6211, 0.9665]], "relaxed_in": "r²SCAN+rVV10", "starting_structure": "a measured one from the Crystallography Open Database"}, "values": {"electron_mass_mₑ": 8.1, "electron_masses_by_direction_mₑ": {"at 8° from [11−1]": 5.2, "at 16° from [011]": 7.6, "at 21° from [1−11]": 23}, "electron_density_of_states_mass_mₑ": 8.4, "effective_density_of_conduction_states_at_300_K_per_cm3": 6.1e+20, "conduction_bottom_at": "Γ", "distance_to_the_next_conduction_band_eV": 0.0, "hole_mass_mₑ": 7.6, "hole_masses_by_direction_mₑ": {"along a": 3.2, "at 4° from the normal to the ac plane": 13, "normal to the ab plane": "over 50"}, "hole_density_of_states_mass_mₑ": 7.0, "effective_density_of_valence_states_at_300_K_per_cm3": 4.6e+20, "valence_top_at": "zone-boundary point k = (0, 0, 0.5)", "distance_to_the_next_valence_band_eV": 0.24}, "ground_state": {"method": "r²SCAN+rVV10", "program": "dft", "energy_above_hull_meV_per_atom": 307, "magnetic_order": "none"}, "notes_on_the_results": {"notes": ["The valence band comes within 0.02 eV of its top at Γ too.", "Holes, whose edge lies at the zone-boundary point k = (0, 0, 0.5): 3.17 mₑ along a, 12.6 at 4° from the normal to the ac plane and 600 normal to the ab plane, with a harmonic mean of 7.56. Their band comes within 0.02 eV of that edge at Γ, where the gap counts as direct. Their density-of-states mass, with all bands and valleys, is 6.96 mₑ. At the edge's own wavevector, the next band lies 0.40 eV lower. Among the states within 0.1 eV of the edge, that vertical distance falls to about 0.24 eV.", "The gap of these bands, 1.15 eV, is well under HSE06's with spin–orbit coupling, 2.20, so their edges may be other states than the real ones, or have other shapes.", "The remaining notes are on the crystal's structure and ground state.", "Its volume ends 5% smaller than in the measured structure from which it began. The calculation leaves out thermal and zero-point expansion."], "on_the_method": {"known_error": "We have no test on bands as narrow as its electrons' and holes', whose masses depend strongly on the functional, and whose real carriers often hop as small polarons."}}, "run_times": {"this_property": ["r²SCAN+rVV10 single point with band energies, 6 runs (48 atoms, 24 k-points): from 11 s (bands at 1 k-point) to 59 s (bands at 303 k-points) on 16 vCPUs (AMD EPYC), summing to 3.5 min.", "BoltzTraP2, band interpolation and Boltzmann transport (48 atoms, 6 bands, 384 irreducible k-points): 5 s on 4 vCPUs (Intel Xeon).", "Together these used 57 vCPU-minutes."]}}